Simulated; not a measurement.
{"formula": "Li2MgNpSe4", "space_group": "P2/m", "property": "altermagnetism and spin splitting", "method": {"name": "r²SCAN", "program": "dft", "known_error": "Its classing of a given order agreed with a second analysis for all 137 antiferromagnets in our tests, so it is as sure as the calculated order and structure."}, "notes": ["The values leave out spin–orbit coupling.", "The remaining notes are on the crystal's structure and ground state.", "A partly filled 5f shell has several states in r²SCAN, and a calculation can end in one that is up to 0.1 eV per atom above the lowest, with another gap and another ranking of the magnetic orders.", "The moments on neptunium are the spins alone, without the orbital moment, which opposes the spin and is usually as large or larger. The real moments on neptunium, and their order, may be quite different, or they may vanish.", "r²SCAN puts the filled 5f levels of neptunium too high and the empty ones too low, so the real gap may be much wider than r²SCAN's.", "r²SCAN can choose the wrong magnetic order, or give one to a crystal that really has none."], "structure": {"cell": {"a": 6.808, "b": 4.032, "c": 6.831, "beta": 108.98}, "sites": [["Li", "1a", 0, 0, 0], ["Li", "1e", 0.5, 0.5, 0], ["Mg", "1f", 0, 0.5, 0.5], ["Np", "1g", 0.5, 0, 0.5], ["Se", "2m", 0.2412, 0, 0.7411], ["Se", "2n", 0.2466, 0.5, 0.2471]], "relaxed_in": "r²SCAN", "starting_structure": "a calculated one from the Alexandria database"}, "values": {"is_altermagnet": false, "largest_spin_moment_within_a_sphere_μB": 3.05}, "ground_state": {"method": "r²SCAN", "program": "dft", "energy_above_hull_meV_per_atom": 5, "magnetic_order": "antiferromagnetic"}, "notes_on_the_results": {"notes": ["In the calculated order, spins are parallel out to 4.03 Å, and opposed in all of the Np–Np pairs at 6.81 Å and in all at 6.83 Å. The real crystal's pattern can be another.", "It isn't an altermagnet, since a translation takes one spin's atoms to the other's, which makes the two spins' bands the same at every k-point. None of the orders that were searched is one."]}}